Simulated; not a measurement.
{"formula": "YRu3Si2", "space_group": "P6/mmm", "property": "plasma frequency and Fermi velocity", "method": {"name": "r²SCAN", "program": "The DFT code and BoltzTraP2 26.3.1", "known_error": "In our tests on 28 metals, its plasma frequencies missed the measured ones by 13% in the median and were mostly too high, most of all in the magnets Fe and FeSn, at 1.7 and 2.6 times the measured."}, "notes": ["BoltzTraP2 interpolated the bands from 2808 irreducible k-points. The sums over the Fermi surface are at 300 K, without spin–orbit coupling. The plasma frequency is Drude's, unscreened. All electrons are taken to have one mean free path λ, which isn't calculated. Correlations that make electrons heavier are left out.", "These are the figures of the magnetic order that is given, and can change much with that order."], "caution": "The crystal's structure or ground state is in some doubt; see the notes after the results.", "values": {"plasma_frequency_eV": 5.46, "rms_fermi_velocity_1e5_m_per_s": 5.59, "resistivity_times_mean_free_path_1e-16_ohm_m2": 10.4, "lowest_plasma_frequency_eV": 3.0, "highest_plasma_frequency_eV": 8.45, "resistivity_times_mean_free_path_along_best_axis_1e-16_ohm_m2": 4.99, "resistivity_times_mean_free_path_along_worst_axis_1e-16_ohm_m2": 23.0, "spin_polarisation_of_current_percent": 3}, "structure": {"cell": {"a": 5.52, "c": 3.63}, "sites": [["Y", "1a", 0, 0, 0], ["Ru", "3g", 0.5, 0, 0.5], ["Si", "2c", "1/3", "2/3", 0]], "relaxed_in": "r²SCAN", "starting_structure": "a calculated one from the Materials Project"}, "ground_state": {"method": "r²SCAN", "program": "dft", "energy_above_hull_meV_per_atom": 113, "magnetic_order": "ferromagnetic", "kind_of_order_is_decided_in_this_method": false}, "notes_on_the_results": {"notes": ["The plasma frequency is 3.00 eV in the ab plane and 8.45 along c, with a root mean square of 5.46.", "The resistivity times λ is 23.0 × 10⁻¹⁶ Ω m² in the ab plane and 4.99 along c, with a harmonic mean of 10.4.", "The mean plasma frequency is 3.91 eV for the majority spin and 3.81 eV for the minority spin, which add in squares. In these sums the two spins have 0.23 and 0.35 states per eV and atom, with root-mean-square velocities of 6.38 and 5.01 × 10⁵ m/s. With one relaxation time, the current's spin polarisation is 3%, in favour of the majority spin.", "The remaining notes are on the crystal's structure and ground state.", "The magnetic order is undecided, since the lowest states are too close to rank with confidence. DFT often gives a metal weak moments that the real one lacks, so this one's may not be real.", "The ground state leaves out spin–orbit coupling, which is strong on Ru, and can change or remove the moments, and with them the order and any gap."]}, "run_times": {"this_property": ["r²SCAN single point with band energies (6 atoms, 1,134 k-points, bands at 84 k-points, spin-polarised): 23 s on 4 vCPUs (AMD EPYC).", "r²SCAN single point with band energies, 11 runs (6 atoms, 1,134 k-points, spin-polarised): from 11 s (bands at 320 k-points) to 16 s (bands at 936 k-points) on 16 vCPUs (AMD EPYC), summing to 2.4 min.", "BoltzTraP2, band interpolation and Boltzmann transport, 5 runs (6 atoms, 13 bands): from 9 s (84 irreducible k-points) to 98 s (2,808 irreducible k-points) on 4 vCPUs (AMD EPYC), summing to 2.5 min.", "Together these used 50 vCPU-minutes."]}}